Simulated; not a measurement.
{"formula": "Mg3IrO6", "space_group": "R-3", "property": "surface energy and band edges", "of": {"face": "(2 1 -3 4)", "termination": "MgO, with MgO2 at 0.13 Å beneath it as cut"}, "method": {"name": "r²SCAN on a slab, with HSE06 for the band edges that are marked so", "program": "dft"}, "notes": ["The cut breaks 13.9 Mg–O (2.02 to 2.20 Å) and 3.5 Ir–O (1.92 Å) bonds per nm², for the two new faces together.", "The slab is bare and stoichiometric. A learned potential (PET-OMat) chose its cut and starting positions, from which r²SCAN relaxed it, with its middle held.", "The values leave out spin–orbit coupling.", "The remaining notes are on the crystal's structure and ground state.", "With spin–orbit coupling a gap in r²SCAN is usually too narrow, so it needn't be nearer the real one than the gap without.", "The magnetic orders were compared without spin–orbit coupling, which is strong on Ir, and can change which is lowest.", "r²SCAN can choose the wrong magnetic order, or give one to a crystal that really has none."], "caution": "Some of these results are doubtful; see the notes after them.", "values": {"surface_energy_J_per_m2": null, "ionisation_energy_eV": null, "electron_affinity_eV": null}, "structure": {"cell": {"a": 8.581, "c": 10.18}, "sites": [["Mg", "18f", 0.0423, 0.2676, 0.2072], ["Ir", "3a", 0, 0, 0], ["Ir", "3b", 0, 0, 0.5], ["O", "18f", 0.0239, 0.1867, 0.8837], ["O", "18f", 0.024, 0.2005, 0.3991]], "relaxed_in": "r²SCAN", "starting_structure": "a calculated one from the Alexandria database", "slab": {"atoms": 180, "thickness_A": 17.0, "surface_cell": {"a": 6.0, "b": 19.11, "gamma": 89.2}}}, "ground_state": {"method": "r²SCAN", "program": "dft", "energy_above_hull_meV_per_atom": 27, "magnetic_order": "ferrimagnetic"}, "notes_on_the_results": {"notes": ["The slab, or the cell that it's set against, may not have kept the crystal's state of spins and orbitals, since the slab has under a quarter of that cell's gap. So its figures are unreliable, and none is given as a value.", "The remaining notes are on the crystal's structure and ground state.", "Its opposed Ir moments are equal, as in an antiferromagnet, and it counts as ferrimagnetic only because no symmetry relates their sites.", "Without a U, the gap in r²SCAN of a compound with moments on an open d shell can be several times too narrow."], "on_the_method": {"known_error": "None applies, since it gives no value."}}, "run_times": {"this_property": ["The learned potential PET-OMat, first guess at the structure, which DFT may not use (20 atoms): 8 s on 4 vCPUs (AMD EPYC).", "The learned potential PET-OMat, screening and relaxations of candidate slabs, 5 runs: from 8 s (at most 96 atoms) to 8.4 min (at most 200 atoms, 5 faces) on 16 vCPUs (AMD EPYC), summing to 21 min.", "r²SCAN single point, 24 runs (spin-polarised): from 15 s (20 atoms, 160 k-points) to 15 min (100 atoms, 63 k-points, cell with vacuum) on 16 vCPUs (AMD EPYC), summing to 92 min.", "r²SCAN relaxation in a fixed cell, 9 runs (spin-polarised, cell with vacuum): from 57 s (60 atoms, 12 k-points, 5 steps) to 7.8 min (120 atoms, 12 k-points, 8 steps) on 16 vCPUs (AMD EPYC), summing to 35 min.", "r²SCAN relaxation in a fixed cell (180 atoms, 12 k-points, spin-polarised, cell with vacuum, 7 steps): 7.6 min on 32 vCPUs (AMD EPYC).", "r²SCAN single point with band energies, 4 runs (spin-polarised): from 7 s (20 atoms, 108 k-points, bands at 1 k-point) to 17 min (180 atoms, 27 k-points, bands at 11 k-points, cell with vacuum) on 16 vCPUs (AMD EPYC), summing to 28 min.", "r²SCAN single point with band energies (20 atoms, 32 k-points, bands at 1 k-point, spin-polarised): 12 s on 4 vCPUs (AMD EPYC).", "HSE06 single point (20 atoms, 32 k-points, spin-polarised): 25 s on 16 vCPUs (AMD EPYC).", "HSE06 single point, 2 runs (60 atoms, 6 k-points, spin-polarised, cell with vacuum): 41 to 55 min each on 16 vCPUs (AMD EPYC).", "HSE06 single point, 2 runs (8 k-points, spin-polarised, cell with vacuum): 4.8 h (80 atoms) and 9.2 h (120 atoms) on 32 vCPUs.", "Together these used 524 vCPU-hours.", "These runs were for 6 cuts of its faces together."]}}